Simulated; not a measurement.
{"formula": "Cu2V2O7", "space_group": "Fdd2", "property": "core-level binding energy in X-ray photoemission", "of": {"line": "O 1s"}, "method": {"name": "HSE06 without the valence electrons' spin–orbit coupling, with a core electron taken out of one atom in a supercell of 66 atoms, and the valence electrons relaxed (ΔSCF)", "program": "dft", "known_error": "In our tests without moments, this calculation in HSE06 missed 25 measured lines of B to Ti by 0.45 eV on average, mostly on the low side."}, "notes": ["The spins were started in the crystal's antiferromagnetic order.", "Counted from the valence band's top, an energy tells as much of that top as of the atom's charge, and a spectrum that is counted from the Fermi level would lie higher.", "The sites of O are numbered as the structure lists them, and a value without a site is the mean over its atoms.", "The energies are the calculation's own, with no measured line to set their scale. In the supercell, the DFT code's search for a lower state of the electrons was off. Satellites, vibrations and surfaces are left out.", "The remaining notes are on the crystal's structure and ground state.", "A real form can lie above another if it is made at high pressure or temperature. DFT can also misrank two forms, as r²SCAN puts rutile above anatase, and hcp Co above bcc.", "r²SCAN can choose the wrong magnetic order, or give one to a crystal that really has none."], "caution": "The crystal's structure or ground state is in some doubt; see the notes after the results.", "values": {"binding_energy_from_the_valence_band_top_eV": 526.83, "binding_energy_from_the_valence_band_top_by_site_eV": {"O1": 527.21, "O2": 526.75, "O3": 526.86, "O4": 526.68}, "counted_from": "the valence band's top"}, "structure": {"cell": {"a": 8.594, "b": 20.524, "c": 6.371}, "sites": [["Cu", "16b", 0.1184, 0.0851, 0], ["V", "16b", 0.0958, 0.3002, 0.7309], ["O", "8a", 0, 0, 0.3985], ["O", "16b", 0.0562, 0.248, 0.2713], ["O", "16b", 0.0586, 0.3563, 0.5279], ["O", "16b", 0.0987, 0.0883, 0.7036]], "relaxed_in": "r²SCAN", "starting_structure": "a measured one from the Crystallography Open Database"}, "ground_state": {"method": "r²SCAN", "program": "dft", "energy_above_hull_meV_per_atom": 8, "magnetic_order": "antiferromagnetic"}, "notes_on_the_results": {"notes": ["The same calculation in plain r²SCAN gives a mean of 528.55 eV. Part of that difference is the core's own, and alike in all of the element's crystals.", "The hole leaves the supercell charged. The DFT code adds 0.42 eV for its periodic images, with the electrons' permittivity of 4.9 to 5.6 that it gives in PBEsol+U.", "The remaining notes are on the crystal's structure and ground state.", "The crystal lies 8 meV per atom above another structure of this formula, a measured one (COD 9009357) in space group C2/c.", "Without a U, the gap in r²SCAN of a compound with moments on an open d shell can be several times too narrow."]}, "run_times": {"this_property": ["HSE06 single point (22 atoms, 36 k-points, spin-polarised): 77 s on 16 vCPUs (AMD EPYC).", "PBEsol+U DFPT permittivity and Born charges with their ground state (22 atoms, 72 k-points, 72-point k-mesh for the field's response in a reduced basis, spin-polarised): 4.0 min on 16 vCPUs (AMD EPYC).", "pydefect, image-charge correction: 1 s on 4 vCPUs (AMD EPYC).", "HSE06 ΔSCF core-level binding energy from a ground state and a core-hole run, 4 runs (66 atoms, 12 k-points, spin-polarised): 94 min to 1.7 h each on 32 vCPUs (AMD EPYC), summing to 6.5 h.", "r²SCAN single point (22 atoms, 36 k-points, spin-polarised): 36 s on 4 vCPUs (AMD EPYC).", "r²SCAN ΔSCF core-level binding energy from a ground state and a core-hole run, 4 runs (66 atoms, 12 k-points, spin-polarised): 2.3 to 6.9 min each on 16 vCPUs, summing to 14 min.", "Together these used 213 vCPU-hours."]}}